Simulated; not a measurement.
{"material": "amorphous Fe₇₄Si₁₃B₉Zr₃Cu₁", "nominal_atomic_percent": {"B": 9.0, "Cu": 1.0, "Fe": 74.0, "Si": 13.0, "Zr": 3.0}, "how_its_cells_were_made": "The learned potential PET-OMat-S 1.0 cooled 4 melts of about 100 atoms (starting temperature 2500 to 2800 K) at 70 to 78 K/ps, with its pressure corrected to DFT's, to 45% of their starting temperature, and then to 300 K in a few ps. VASP, in r²SCAN at one k-point, with collinear spin from a ferromagnetic start, then relaxed each glass's atoms and volume at 0 K. So fast a quench leaves more disorder than a real glass has, and the composition may really crystallise or unmix.", "cell": "Number 4 of 4. One cell's values scatter about the glass's.", "atoms_in_the_cell": {"B": 9, "Cu": 1, "Fe": 74, "Si": 13, "Zr": 3}, "structure": {"method": "A learned potential's quench, relaxed in r²SCAN by VASP.", "cubic_cell_side_angstrom": 10.508, "positions_angstrom": {"B": [[7.77, 5.4, 3.27], [6.49, 6.6, 5.77], [1.7, 8.74, 6.86], [6.19, 9.61, 0.09], [1.69, 7.61, 9.6], [9.16, 8.29, 4.13], [3.51, 5.69, 4.28], [2.83, 5.12, 7.42], [6.89, 9.76, 7.46]], "Cu": [[9.39, 3.95, 3.05]], "Fe": [[6.63, 4.91, 9.57], [1.65, 0.03, 5.59], [3.81, 3.97, 5.75], [6.26, 9.77, 3.99], [4.28, 10.35, 0.14], [6.04, 3.02, 5.25], [10.32, 9.72, 7.25], [1.89, 9.67, 3.39], [0.14, 2.22, 0.86], [3.75, 1.53, 6.2], [0.67, 5.07, 1.72], [0.32, 7.42, 7.92], [4.43, 6.23, 6.25], [2.58, 5.7, 9.51], [10.1, 3.75, 5.45], [0.82, 4.64, 7.85], [5.52, 2.52, 7.51], [8.1, 2.81, 6.5], [3.57, 7.99, 0.03], [5.21, 8.97, 8.68], [6.02, 0.56, 6.13], [0.23, 6.0, 9.96], [6.73, 7.69, 10.23], [8.77, 4.8, 7.84], [4.02, 10.0, 4.72], [3.58, 9.63, 6.95], [7.33, 7.39, 4.03], [1.88, 5.78, 5.8], [2.86, 3.08, 8.27], [8.21, 9.68, 5.67], [4.95, 2.36, 9.77], [0.35, 8.11, 5.34], [8.05, 5.1, 5.31], [4.59, 4.71, 8.27], [8.43, 7.47, 6.43], [3.13, 5.65, 2.0], [2.87, 1.81, 3.96], [3.12, 7.38, 7.9], [6.64, 2.93, 0.72], [6.07, 8.59, 1.9], [8.34, 8.93, 8.57], [1.61, 2.8, 6.03], [4.32, 1.99, 1.55], [2.25, 3.28, 1.76], [1.58, 1.04, 7.74], [3.5, 8.1, 2.41], [5.31, 1.49, 3.79], [1.67, 6.82, 3.53], [0.13, 8.38, 2.6], [2.01, 9.49, 8.83], [2.88, 8.0, 5.25], [5.77, 8.52, 6.21], [8.58, 1.37, 10.32], [5.76, 5.22, 4.41], [4.29, 3.84, 3.14], [6.44, 0.54, 9.19], [9.84, 6.2, 4.01], [6.95, 3.35, 3.07], [1.81, 9.48, 0.75], [6.54, 6.79, 7.88], [8.29, 9.72, 2.85], [4.99, 7.47, 4.12], [10.32, 8.49, 10.08], [10.15, 10.23, 4.25], [0.44, 1.98, 3.65], [1.75, 4.27, 3.94], [7.95, 1.36, 4.43], [8.23, 9.62, 0.44], [8.35, 0.75, 7.74], [10.28, 10.5, 1.58], [2.31, 1.52, 10.14], [6.47, 0.63, 1.64], [10.16, 2.52, 8.38], [4.0, 4.2, 0.26]], "Si": [[0.03, 0.28, 9.58], [8.64, 1.78, 2.12], [1.28, 3.79, 10.08], [10.06, 1.35, 6.02], [8.63, 6.68, 9.24], [6.42, 4.65, 6.89], [1.96, 1.01, 1.92], [3.95, 0.76, 8.48], [4.24, 10.32, 2.48], [1.49, 7.17, 1.11], [7.47, 2.8, 8.85], [10.14, 5.92, 6.26], [4.87, 6.5, 9.57]], "Zr": [[8.94, 4.16, 0.25], [8.72, 7.05, 1.6], [5.88, 5.8, 1.71]]}}, "density": {"method": "The volume that VASP's r²SCAN gave after the learned potential's quench.", "known_error": "Against 31 measured amorphous metals it was 3% high on average, and its root-mean-square error in a change was 9%.", "g_per_cm3": 7.06}}